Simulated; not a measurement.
{"formula": "Ni2AuZn4", "space_group": "I4/mmm", "property": "Mössbauer parameters", "of": {"nucleus": "197Au"}, "method": {"name": "r²SCAN", "program": "dft", "known_error": "Those of linear gold(I) were 11 to 38% too small, and those of square-planar gold(III) up to 1.9 mm/s off, most of all where the measured one is near zero."}, "notes": ["Spin–orbit coupling is left out, which can move the gradients at and beside Au. In our tests it moved some heavy elements' by next to nothing, and Bi's in Bi₂Se₃ by over half.", "The line was fitted to shifts from −1.47 to +2.45 mm/s, so one outside that range may be further off."], "structure": {"cell": {"a": 6.046, "c": 5.474}, "sites": [["Ni", "4c", 0, 0.5, 0], ["Au", "2a", 0, 0, 0], ["Zn", "8f", 0.25, 0.25, 0.25]], "relaxed_in": "r²SCAN", "starting_structure": "a calculated one from the Alexandria database"}, "values": {"sites": {"Au": {"isomer_shift_mm_per_s": null, "quadrupole_splitting_mm_per_s": 2.07, "Vzz_1e21_V_per_m2": 19.6, "asymmetry": 0, "Vzz_axis": "along c"}}}, "ground_state": {"method": "r²SCAN", "program": "dft", "energy_above_hull_meV_per_atom": 107, "magnetic_order": "none"}, "notes_on_the_results": {"notes": ["The parameters are for atoms at rest. Velocities are for the γ ray of 77.3 keV. The splitting has the sign of eQVzz, for the ground level's tabulated quadrupole moment Q of +547 mb (Stone, IAEA, INDC(NDS)-0833, 2021).", "At Au the isomer shift comes out as +3.46 mm/s.", "By Löwdin's projections in the DFT code, Au's d orbitals hold 9.77 electrons, and dxy + dx²−y² − (dxz + dyz)/2 − dz² is −0.02, with z along the axis of Vzz. These counts move charge from anions to cations, so they compare only between sites with like neighbours, and to about 0.03 electron. A positive imbalance makes Vzz more positive, but uneven p orbitals, which aren't counted, often outweigh it.", "The isomer shift is against a source in Pt, from the density at the nucleus by a straight line that is fitted to the measured shifts of 12 sites. It misses those by nearly a fifth of their range, so the shift isn't given as a value."]}, "run_times": {"this_property": ["r²SCAN single point with electric field gradients (7 atoms, 16×16×16 k-mesh): 56 s on 4 vCPUs (Intel Xeon).", "r²SCAN single point with electric field gradients on a coarser k-mesh as a check (7 atoms, 1,944 k-points): 14 s on 4 vCPUs (Intel Xeon).", "r²SCAN single point (7 atoms, 864 k-points): 27 s on 4 vCPUs (Intel Xeon).", "Together these used 6.5 vCPU-minutes."]}}